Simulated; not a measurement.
{"formula": "HgIn2Te4", "space_group": "I-4", "property": "relaxed structure and formation energy", "method": {"name": "r²SCAN+rVV10", "program": "dft", "known_error": "On compounds with a large volume per atom in our tests, it missed measured formation enthalpies by 0.06 eV per atom and volumes by 1.7% on average. Its competing phases and elements may have used any of our builds. Put on one zero, their energies agreed within 0.13 meV per atom in nine of ten, but about one magnetic run in fifty ended in another state."}, "notes": ["A learned potential took the relaxation's first steps, and DFT finished it. No distortion of lower symmetry was looked for, except any that an order of spins or orbitals brings, so the crystal may be unstable against one.", "The values with spin–orbit coupling rest on a further run, with no atom moved. All the others leave it out.", "The hull is built from a list of measured and predicted phases of these elements, in the same method. Most of those were relaxed by a learned potential and then loosely by DFT, which in a few left the potential's cell as it was.", "A label such as In1 counts that element's sites, in the structure's order.", "The formation energy is relative to solid Hg, fcc In and trigonal Te.", "Without spin–orbit coupling, a narrow gap in r²SCAN+rVV10 of a compound of Sb, Te, Hg or Tl can be too wide as well as too narrow.", "With spin–orbit coupling a gap in r²SCAN+rVV10 is usually too narrow, so it needn't be nearer the real one than the gap without."], "values": {"formation_energy_eV_per_atom": -0.376, "energy_above_hull_meV_per_atom": 0, "cohesive_energy_eV_per_atom": 2.67, "band_gap_eV": 0.96, "gap_is_direct": true, "least_direct_gap_eV": 0.96, "density_g_per_cm3": 6.35, "volume_Å3_per_atom": 35.14, "magnetic_order": "none", "formation_energy_with_spin_orbit_eV_per_atom": -0.378, "band_gap_with_spin_orbit_eV": 0.7, "least_direct_gap_with_spin_orbit_eV": 0.7, "dimensions_of_bonding": 3, "is_polar": false, "nearest_neighbours_Å": {"In–Te": 2.8, "Hg–Te": 2.84}, "neighbours": {"Hg": "4 Te at 2.84 Å [HgTe₄ tetrahedron, angles 105 to 112°]", "In1": "4 Te at 2.80 Å [InTe₄ tetrahedron, angles 104 to 112°]", "In2": "4 Te at 2.82 Å [InTe₄ tetrahedron, angles 104 to 121°]", "Te": "2 In at 2.80 and 2.82 Å and 1 Hg at 2.84 Å"}, "lowest_mixture_of_other_formulas": [{"formula": "HgIn6Te10", "space_group": "C2", "share_of_atoms": 0.607, "formation_energy_eV_per_atom": -0.4, "structure_is_by_analogy": true}, {"formula": "Hg3In2Te6", "space_group": "C2", "share_of_atoms": 0.393, "formation_energy_eV_per_atom": -0.299, "structure_is_from": "Alexandria"}], "energy_above_that_mixture_meV_per_atom": -16}, "measured": ["Measured at an unlisted temperature: a = 6.186 Å and c = 12.370 Å (Hahn et al., Zeitschrift für anorganische und allgemeine Chemie 279, 241, 1955; COD 1537380). The relaxed volume is 3.9% larger. In the measured cell, the relaxed fractional coordinates put every atom within 0.07 Å of its measured place.", "Measured: band gap 0.86 eV (defect chalcopyrite (uncertain), 298 K).", "Measured: band gap 0.86 eV.", "Measured: density 6.3 g/cm³ (defect chalcopyrite, structure assignment uncertain).", "Measured: density 6.595 g/cm³ (tetragonal, chalcopyrite type, calculated from lattice parameters).", "Measured: density 6.3 g/cm³ (defect chalcopyrite (uncertain)).", "Measured: volume 33.81 Å³/atom (diffraction)."], "structure": {"cell": {"a": 6.284, "c": 12.457}, "sites": [["Hg", "2a", 0, 0, 0], ["In", "2b", 0, 0, 0.5], ["In", "2c", 0, 0.5, 0.25], ["Te", "8g", 0.2221, 0.2732, 0.6383]], "relaxed_in": "r²SCAN+rVV10", "before_relaxation": {"source": "a measured one from the Crystallography Open Database", "space_group": "I-4", "cell": {"a": 6.186, "c": 12.37}, "sites": [["Hg", "2a", 0, 0, 0], ["In", "2b", 0, 0, 0.5], ["In", "2c", 0, 0.5, 0.25], ["Te", "8g", 0.23, 0.27, 0.635]]}}, "notes_on_the_results": {"notes": ["Through its 4 Te, Hg shares corners with 8 In. Through its 4 Te, each In shares corners with 4 Hg and 4 In (In–Te–In 104°).", "Learned potentials relaxed some other structures of this formula and put them higher, and DFT didn't calculate them. The nearest are in space groups Fd-3m and I-4m2, and are estimated to lie about 75 and 190 meV per atom higher.", "The relaxed crystal is itself among the listed phases, one from the Materials Project, and the Materials Project or the COD lists a sample in its space group.", "No moments survive from a start with parallel spins.", "The band gap is direct, at Γ."]}, "run_times": {"relaxation_and_ground_state": ["r²SCAN+rVV10 single point, 3 runs (7 atoms): from 10 s (4×4×4 k-mesh) to 14 s (6×6×6 k-mesh) on 4 vCPUs (AMD EPYC), summing to 38 s.", "r²SCAN+rVV10 relaxation (7 atoms, 75 k-points, 6 steps): 29 s on 4 vCPUs (AMD EPYC).", "r²SCAN+rVV10 relaxation (7 atoms, 144 k-points, 2 steps): 11 s on 16 vCPUs (AMD EPYC).", "r²SCAN+rVV10 single point with band energies (7 atoms, 5×5×5 k-mesh, bands at 80 k-points): 10 s on 16 vCPUs (AMD EPYC).", "r²SCAN+rVV10 single point with band energies (7 atoms, 5×5×5 k-mesh, bands at 3 k-points): 14 s on 4 vCPUs (AMD EPYC).", "r²SCAN+rVV10+SOC single point with band energies, 2 runs (7 atoms, 4×4×4 k-mesh): 8 s (with a search for the band edges over many further k-points) and 14 s (bands at 8 k-points) on 16 vCPUs.", "Together these used 17 vCPU-minutes."]}}